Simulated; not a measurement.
{"formula": "LaCe2PbSn6", "space_group": "Cmmm", "property": "orbital make-up of the electronic states", "method": {"name": "r²SCAN, with Löwdin's projections of the states", "program": "our DFT code", "known_error": "In our tests on 61 crystals, our DFT code and VASP agreed within 0.05 eV on a centre and 1 point on a share nine times in ten, but another choice of orbitals often changes a share by 10 to 60% of itself, and typically moves a centre by 0.1 eV, or by 0.3 for an early metal's d and 0.7 for a metal's p."}, "notes": ["Our DFT code projects the states on free atoms' orbitals, made orthogonal by Löwdin's method, and our own script averages over energy, so counts and shares are approximate.", "A shell's centre is the mean energy of the middle 80% of its filled states, over all its element's atoms, and its marks are the means around their 10% and 90% points. Its count includes its share of the bonds, so a formally empty shell has one too.", "Energies are from the Fermi level, and states are counted down to −12 eV, or −17 for La 5d, Ce 5d, Pb 6s, Pb 6p, Sn 5s and Sn 5p. A shell may have gaps between its marks, so its centre is a mean and needn't be a level. Weight in a distant band can pull a mark far out, and the centre too.", "Densities of states are of both spins, and are converged to about 5%, except beside narrow peaks and in dips. Those at the Fermi level are averaged over about 0.1 eV, so beside a steep edge they take in its tail.", "The rest of the states lies in shells that aren't named, such as most elements' outer s, or in no orbital, as between the atoms. Most metals' empty p shells aren't projected on, so their neighbours' counts and shares take in part of that weight.", "The d shells of La and Ce are wide enough to take in part of the neighbours' states, so their weight in the filled states and at the Fermi level can be too high.", "The f shell of La is empty in the free atom, so its count is mixed in from other states, and its weight in the filled states and at the Fermi level depends much on the projection.", "These states are calculated without spin–orbit coupling, which would split Ce 4f, Pb 6p and Sn 5p.", "The remaining notes are on the crystal's structure and ground state.", "r²SCAN leaves the 4f electron of trivalent Ce at the Fermi level, which can make an insulator a metal. A partly filled 4f shell has several states in r²SCAN, and a calculation can end in one that is up to 0.1 eV per atom above the lowest.", "r²SCAN can give a metal moments that are too large, or that the real one lacks, and can choose the wrong order."], "caution": "The crystal's structure or ground state is in some doubt; see the notes after the results.", "values": {"filled_shells": {"La 5d": {"electrons_per_atom": 2.4, "centre_eV": -2.72, "lower_mark_eV": -7.9, "upper_mark_eV": -0.7}, "La 4f": {"electrons_per_atom": 0.2, "centre_eV": -1.13, "lower_mark_eV": -4.6, "upper_mark_eV": -0.2}, "Ce 5d": {"electrons_per_atom": 2.3, "centre_eV": -2.25, "lower_mark_eV": -6.9, "upper_mark_eV": -0.5}, "Ce 4f": {"electrons_per_atom": 1.2, "centre_eV": -0.47, "lower_mark_eV": -1.3, "upper_mark_eV": -0.2}, "Pb 6s": {"electrons_per_atom": 1.6, "centre_eV": -8.5, "lower_mark_eV": -10.1, "upper_mark_eV": -3.8}, "Pb 6p": {"electrons_per_atom": 2.2, "centre_eV": -2.67, "lower_mark_eV": -7.1, "upper_mark_eV": -0.9}, "Sn 5s": {"electrons_per_atom": 1.5, "centre_eV": -7.0, "lower_mark_eV": -9.0, "upper_mark_eV": -3.4}, "Sn 5p": {"electrons_per_atom": 2.5, "centre_eV": -2.29, "lower_mark_eV": -6.2, "upper_mark_eV": -0.6}}, "states_at_the_fermi_level_per_eV_per_atom": 0.53, "mean_states_per_eV_per_atom_in_ranges_from_the_fermi_level": {"−1.5 to 0 eV": 0.72, "−0.3 to 0 eV": 0.65, "0 to 0.3 eV": 0.59, "0 to 1.5 eV": 1.67}, "shares_at_the_fermi_level_percent": {"Sn 5p": 38, "Ce 4f": 26, "Ce 5d": 16, "Sn 5s": 5, "La 5d": 5, "Pb 6p": 4, "La 4f": 3, "Pb 6s": 1, "the rest": 3}, "states_at_the_fermi_level_per_eV_per_atom_of_its_element": {"La 5d": 0.27, "La 4f": 0.15, "Ce 5d": 0.41, "Ce 4f": 0.68, "Pb 6s": 0.044, "Pb 6p": 0.2, "Sn 5s": 0.047, "Sn 5p": 0.34}}, "structure": {"cell": {"a": 4.592, "b": 26.324, "c": 4.692}, "sites": [["La", "2a", 0, 0, 0], ["Ce", "4i", 0, 0.1854, 0], ["Pb", "2c", 0.5, 0, 0.5], ["Sn", "4i", 0, 0.4036, 0], ["Sn", "4j", 0, 0.0977, 0.5], ["Sn", "4j", 0, 0.2876, 0.5]], "relaxed_in": "r²SCAN", "starting_structure": "a calculated one from the Open Quantum Materials Database"}, "ground_state": {"method": "r²SCAN", "program": "our DFT code", "energy_above_hull_meV_per_atom": 18, "magnetic_order": "antiferromagnetic", "kind_of_order_is_decided_in_this_method": false}, "notes_on_the_results": {"notes": ["Within 1.5 eV of the Fermi level the density of states, per eV and atom and averaged over about 0.1 eV, is highest (3.90) at +1.35 eV. Within 1.5 eV of the Fermi level it is lowest (0.53) at −0.05 eV.", "The remaining notes are on the crystal's structure and ground state.", "The magnetic order is undecided, since the lowest states are too close to rank with confidence."]}, "run_times": {"this_property": ["Our DFT code, r²SCAN single point with density of states (20 atoms, 108 k-points, 500-point k-mesh for the density of states, spin-polarised): 5.9 min on 16 vCPUs (Intel Xeon)."]}}